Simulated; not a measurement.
{"material": "amorphous Si₅₄Zr₂₅Al₂₁ oxynitride with 51% N", "nominal_atomic_percent": {"Al": 8.37, "N": 30.68, "O": 29.48, "Si": 21.51, "Zr": 9.96}, "how_its_cells_were_made": "The learned potential PET-MAD-S 1.6 cooled 6 melts of about 98 atoms (starting temperature 3700 to 4200 K) at 81 to 93 K/ps, with its pressure corrected to DFT's, to 45% of their starting temperature, and then to 300 K in a few ps. VASP, in r²SCAN+rVV10 without spin, then relaxed each glass's atoms and volume at 0 K. Springs kept the hot anions from pairing. So fast a quench leaves more disorder than a real glass has, and the composition may really crystallise or unmix.", "cell": "Number 2 of 6. One cell's values scatter about the glass's.", "atoms_in_the_cell": {"Al": 8, "N": 30, "O": 29, "Si": 21, "Zr": 10}, "structure": {"method": "A learned potential's quench, last relaxed in r²SCAN+rVV10 by our DFT code.", "cubic_cell_side_angstrom": 10.677, "positions_angstrom": {"Al": [[4.05, 1.43, 5.32], [2.12, 2.67, 3.21], [3.86, 1.62, 8.57], [8.73, 3.75, 8.67], [6.44, 5.08, 10.47], [5.92, 7.97, 10.37], [0.55, 3.33, 0.14], [6.16, 8.49, 5.9]], "N": [[1.37, 4.33, 3.52], [10.21, 7.31, 8.26], [6.88, 10.04, 8.45], [9.66, 10.07, 6.81], [5.17, 9.61, 0.06], [9.64, 6.04, 3.38], [4.17, 0.55, 7.1], [8.51, 1.04, 4.56], [5.59, 1.59, 9.16], [3.05, 2.83, 4.77], [1.88, 9.36, 7.25], [1.27, 8.83, 0.0], [5.85, 1.71, 5.23], [7.35, 0.86, 0.16], [6.53, 7.61, 1.47], [1.91, 0.82, 2.77], [3.49, 5.82, 5.05], [7.64, 3.61, 10.34], [5.58, 6.34, 9.4], [9.85, 10.23, 9.69], [6.54, 0.08, 2.83], [5.12, 1.86, 1.43], [10.18, 4.26, 1.3], [7.88, 2.7, 2.25], [7.05, 10.05, 5.65], [3.44, 10.31, 4.85], [7.9, 5.37, 8.16], [0.77, 1.23, 7.91], [0.76, 1.48, 0.38], [9.49, 8.01, 1.13]], "O": [[3.49, 9.55, 1.97], [1.44, 8.84, 3.44], [4.81, 4.3, 0.13], [2.99, 0.84, 9.8], [10.39, 2.01, 2.94], [1.51, 4.47, 6.29], [3.34, 3.31, 8.2], [7.08, 7.67, 7.17], [7.83, 2.27, 8.19], [10.16, 4.51, 7.89], [5.74, 7.97, 4.29], [2.9, 6.47, 7.79], [10.31, 10.2, 1.82], [9.05, 3.72, 4.56], [10.06, 2.67, 9.49], [9.16, 9.0, 4.35], [7.1, 5.53, 4.38], [9.26, 6.05, 5.93], [2.73, 6.71, 10.34], [0.87, 0.17, 5.19], [5.33, 5.88, 6.86], [7.72, 7.8, 9.94], [7.82, 5.56, 0.97], [1.6, 4.23, 9.74], [4.13, 7.08, 2.35], [1.04, 6.55, 2.08], [4.35, 8.3, 6.54], [2.86, 3.0, 1.53], [4.98, 4.34, 2.66]], "Si": [[1.95, 10.3, 4.04], [0.41, 0.94, 1.94], [7.11, 2.12, 9.72], [4.46, 3.38, 1.51], [9.43, 5.97, 7.53], [8.5, 3.95, 1.18], [8.68, 5.33, 4.58], [3.89, 6.59, 6.49], [0.64, 10.54, 6.81], [0.02, 1.05, 9.5], [0.24, 5.19, 2.61], [2.4, 4.43, 4.92], [10.36, 9.3, 0.39], [6.53, 6.3, 7.92], [6.75, 1.37, 1.7], [8.95, 2.38, 3.64], [8.8, 10.21, 5.36], [6.15, 10.64, 9.87], [6.8, 0.62, 4.41], [8.05, 7.29, 0.83], [3.38, 9.8, 6.5]], "Zr": [[1.42, 7.89, 8.81], [3.37, 0.66, 0.97], [2.47, 7.78, 1.46], [5.22, 5.98, 3.73], [1.22, 3.32, 7.82], [3.49, 5.17, 9.37], [6.38, 0.97, 7.14], [5.41, 8.96, 2.45], [8.67, 9.05, 8.36], [10.24, 8.0, 3.09]]}}, "density": {"method": "The volume that VASP's r²SCAN+rVV10 gave after the learned potential's quench.", "known_error": "It was 4% from the measured density (root mean square) in 45 oxide glasses and dense films.", "g_per_cm3": 3.55}, "thermal_conductivity": {"method": "Calculated by the harmonic theory of Allen and Feldman, in r²SCAN+rVV10 without spin, by our plane-wave PAW DFT code. That relaxed the cell's atoms again at its volume, to 0.003 eV/Å, and found its force constants by perturbation theory, at 500 eV and Γ. They were interpolated to 4×4×4 wavevectors, with the long-ranged forces of the Born charges. A mode's diffusivity sums its couplings to the others by the heat flux, and we gave that sum's delta function a Gaussian's standard deviation of 1.6 meV, which is four spacings of the lower half of the modes. The modes have Bose–Einstein statistics, and the structure is frozen at every temperature. Anharmonicity, the long free paths of sound waves, any electrons' heat and a film's interfaces are left out.", "known_error": "It usually reads low, and it failed its check on films. For about 55 bulk oxide glasses at room temperature, it gave a median 0.8 of the measured value, and 0.65 to 1.1 for eight in ten. About a quarter of those were measured as diffusivities, which we multiplied by our own heat capacities. For 19 oxide and nitride films the median was 0.8 too, but that range was 0.5 to 1.6, and it predicted the changes between one laboratory's films no better than assuming none. In–Zn and In–Ga–Zn oxides read 0.45 to 0.75, and no oxide of Hf or Zr could be checked. Other temperatures are nearly unchecked, and the cold values can be much lower still, as Si₃N₄'s was at 100 K.", "at_300_k_w_per_m_k": 0.998, "along_x_y_and_z_at_300_k_w_per_m_k": [0.947, 1.04, 1.01], "by_temperature_w_per_m_k": {"100 K": 0.429, "150 K": 0.639, "200 K": 0.795, "250 K": 0.911, "300 K": 0.998, "400 K": 1.12, "500 K": 1.19, "600 K": 1.23}}, "dielectric_response": {"method": "Perturbation theory in r²SCAN+rVV10 by our DFT code, on a shifted 2×2×2 mesh, with the ions' part from the harmonic modes at Γ. One soft mode can dominate that part in a cell.", "known_error": "These weren't themselves checked against measurements. In 356 oxide cells both constants were a median 2% above those of a method in VASP, whose static constant erred by about 25% against measured oxides. That one was 1.6 to 1.8 times too high for five of nine films with much La or Zr, and only 0.4 to 0.6 of the four highest measured constants, those of Nb₂O₅, SrTa₂O₆, LaLuO₃ and a bismuth borate.", "electronic_dielectric_constant": 3.96, "static_dielectric_constant": 11.3, "mean_born_charges_e": {"Al": 2.74, "N": -2.49, "O": -2.24, "Si": 3.37, "Zr": 4.68}}, "run_times": ["r²SCAN+rVV10 relaxation, perturbation theory with a field and Allen–Feldman sums in our DFT code (98 atoms): 465 s on 16 vCPUs (AMD EPYC)."]}